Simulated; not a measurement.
{"formula": "BaCuSeF", "space_group": "P4/nmm", "property": "relaxed structure and ground state", "method": {"name": "BLYP", "program": "dft", "in_general": "The crystal is relaxed with density functional theory in a plane-wave PAW code, using BLYP, a GGA functional, with spin. DFT starts from a learned potential's guess (PET-MAD or PET-OMat) where that lies near the starting structure, and from the starting structure too where the guess goes far. A few collinear magnetic orders are tried wherever a moment survives, and the relaxation keeps the starting symmetry unless such an order lowers it. All this is at 0 K, for perfectly ordered crystals, without zero-point energy, spin–orbit coupling, a Hubbard U or long-range dispersion forces."}, "values": {"volume_Å3_per_atom": 22.24, "density_g_per_cm3": 5.58, "formation_energy_eV_per_atom": -2.092, "band_gap_eV": 1.22, "least_direct_gap_eV": 1.22, "magnetic_order": "none"}, "structure": {"origin_choice": 2, "cell": {"a": 4.343, "c": 9.432}, "sites": [["Ba", "2c", 0.25, 0.25, 0.3322], ["Cu", "2a", 0.75, 0.25, 0], ["Se", "2c", 0.25, 0.25, 0.8467], ["F", "2b", 0.75, 0.25, 0.5]], "relaxed_in": "BLYP", "starting_structure": "a calculated one from the Materials Project", "before_relaxation": {"space_group": "P4/nmm", "origin_choice": 2, "cell": {"a": 4.264, "c": 9.247}, "sites": [["Ba", "2c", 0.25, 0.25, 0.3276], ["Cu", "2a", 0.75, 0.25, 0], ["Se", "2c", 0.25, 0.25, 0.8488], ["F", "2b", 0.75, 0.25, 0.5]]}}, "notes_on_the_results": {"notes": ["Relaxed BaCuSeF: space group P4/nmm, 8 atoms in the primitive cell, 22.24 Å³ per atom, 5.58 g/cm³", "Neighbours: Ba has 4 F at 2.69 Å and 4 Se at 3.50 Å [BaF₄Se₄ square antiprism]. Cu has 4 Se at 2.61 Å and 4 Cu at 3.07 Å [CuSe₄ tetrahedron]. Se has 4 Cu at 2.61 Å and 4 Ba at 3.50 Å. F has 4 Ba at 2.69 Å. The shortest Ba–Cu distance is 3.81 Å.", "Formation energy: −2.092 eV per atom, from bcc Ba (space group Im-3m), fcc Cu (space group Fm-3m), trigonal Se (space group P3_121) and F₂ molecules.", "Magnetism: no moments survive from a start with parallel spins.", "Band gap (BLYP): 1.22 eV, direct, at Γ."]}, "run_times": {"this_calculation": ["BLYP single point, 2 runs (8 atoms): 9 s (216 k-points) and 15 s (64 k-points, spin-polarised) on 4 vCPUs (AMD EPYC).", "BLYP relaxation (8 atoms, 64 k-points, 7 steps): 13 s on 4 vCPUs (AMD EPYC).", "BLYP single point with band energies, 2 runs (8 atoms, 64 k-points): 4 s (bands at 3 k-points) and 7 s (bands at 58 k-points) on 4 vCPUs (AMD EPYC).", "Together these used 3.2 vCPU-minutes."]}}